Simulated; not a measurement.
{"formula": "Ca3PtP2", "space_group": "Pnma", "property": "refractive index and optical absorption", "method": {"name": "r²SCAN by independent particles, moved to HSE06's gap, without excitons, local fields, phonons or spin–orbit coupling", "program": "dft", "known_error": "In our tests on 54 crystals with direct gaps over 1.2 eV, it missed the refractive index measured below the gap by 3% on average, while Abbe numbers were about a quarter too high, and absorption near the edge was often only half the measured."}, "notes": ["The onsets share the error of HSE06's gap. In our tests on nine compounds of Pd, Pt or Ir without moments, none an oxide, fluoride or chloride, HSE06 missed the measured gap by 0.3 eV on average, either way.", "Coordinates of k are in the reciprocal axes of the conventional cell."], "caution": "Some of these results are doubtful; see the notes after them.", "structure": {"cell": {"a": 11.281, "b": 4.229, "c": 11.428}, "sites": [["Ca", "4c", 0.0573, 0.25, 0.1206], ["Ca", "4c", 0.2082, 0.25, 0.8095], ["Ca", "4c", 0.3783, 0.25, 0.0519], ["Pt", "4c", 0.1265, 0.25, 0.3634], ["P", "4c", 0.3087, 0.25, 0.4894], ["P", "4c", 0.4792, 0.25, 0.811]], "relaxed_in": "r²SCAN", "starting_structure": "a calculated one from the Alexandria database"}, "values": {"refractive_index_at_long_wavelengths": 3.6, "electronic_permittivity": 13.0, "refractive_index_at_589_nm": 3.41, "refractive_index_at_589_nm_by_polarisation": {"along a": 3.79, "along b": 2.8, "along c": 3.65}, "birefringence_at_long_wavelengths": 0.631, "birefringence_at_589_nm": 0.986, "abbe_number": null, "onset_of_direct_absorption_at_1_per_μm_eV": 0.6, "onset_above_band_gap_eV": 0.17, "onset_of_direct_absorption_at_10_per_μm_eV": 1.52, "direct_absorption_at_589_nm_per_μm": 24, "efficiency_of_an_ideal_solar_cell_0.5_μm_thick_by_direct_absorption_percent": 10.7}, "ground_state": {"method": "r²SCAN", "program": "dft", "energy_above_hull_meV_per_atom": 56, "magnetic_order": "none"}, "notes_on_the_results": {"notes": ["Every transition is moved up by 0.31 eV, which makes the least direct gap 0.47 eV, as in HSE06. The band gap in HSE06 is 0.43 eV, and without phonons nothing is absorbed between the two.", "The transition across r²SCAN's least direct gap, at a point near k = (0.25, 0, 0), is forbidden or nearly so: its Kane energy 2|p|²/m is under 0.01 eV. The first transition at that point whose mean Kane energy is 1 eV or more lies 0.95 eV higher.", "Some polarisation reaches 1 per μm at 0.55 eV, and at 0.90 eV all of them do, a spread of 0.35 eV. By axis, it is first reached at 0.77 eV along a, 0.55 eV along b and 0.90 eV along c.", "Up to 7 eV, the mean ε₂, smoothed by 0.1 eV, has peaks of 8.7 at 1.9 eV, 12 at 2.9 eV and 10 at 3.9 eV.", "Light of 589 nm lies above the direct gap, so the index there is the real part of a complex one, which we haven't tested and which can change fast with the wavelength. The mean index rises by 0.2779 from 656 to 486 nm, for an Abbe number of 8.7, which doesn't count, since the crystal absorbs at or near those wavelengths.", "Sunlight (AM1.5G) offers 66.8 mA/cm² above the band gap of 0.43 eV, of which a film 500 nm thick on a mirror, with no reflection at its front, absorbs 63.2. With only the radiative loss of a perfect absorber with that gap, a film's efficiency would be 10.7%. That is as uncertain as the absorption near the edge.", "The shift exceeds the gap that it corrects, so the strength of the absorption near the edge is uncertain. If p, d or f levels of Pt form a band edge, spin–orbit coupling mixes them, which can brighten a weak or forbidden transition, though not one that parity forbids, and can shrink the spread between polarisations.", "The remaining notes are on the crystal's structure and ground state.", "In r²SCAN, a gap as narrow as this crystal's is often half the real one, or less."]}, "run_times": {"this_property": ["HSE06 single point with band energies, 3 runs (24 atoms, 32 k-points): from 72 s (bands at 4 k-points) to 78 s (bands at 5 k-points) on 32 vCPUs (Intel Xeon), summing to 3.8 min.", "r²SCAN single point with independent-particle optics (24 atoms, 72 k-points, 298 bands, k·p interpolation between the k-points): 2.3 min on 16 vCPUs (Intel Xeon).", "r²SCAN single point with independent-particle optics (24 atoms, 72 k-points, 1 k-point for the optics, 110 empty bands): 17 s on 16 vCPUs (AMD EPYC).", "Together these used 2.7 vCPU-hours."]}}